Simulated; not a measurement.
{"formula": "VPd6In", "space_group": "P4/mmm", "property": "Bader charges", "method": {"name": "r²SCAN, with Bader's analysis of the density", "program": "our DFT code", "known_error": "In our tests on over 100 crystals, our DFT code's and VASP's mean charges of an element differed by 0.01 e in the median, and by about 0.3 e at most, in perchlorates, where our DFT code's match a calculation with all the electrons."}, "notes": ["A Bader charge is not an oxidation state: in a salt it's usually smaller, and in an alloy it also counts how the atoms share the space.", "Our own script averages the atoms' charges, and gives any maximum of the density on a bond between two like atoms of a non-metal or metalloid to those atoms.", "Electrons between the atoms, as in an electride, count as an atom's unless the density has a maximum there.", "The remaining notes are on the crystal's structure and ground state.", "r²SCAN can give a metal moments that are too large, or that the real one lacks, and can choose the wrong order."], "values": {"mean_charges_e": {"V": 1.3, "Pd": -0.35, "In": 0.82}, "mean_basin_volumes_Å3": {"V": 10.1, "Pd": 16.2, "In": 14.6}}, "structure": {"cell": {"a": 3.926, "c": 7.909}, "sites": [["V", "1a", 0, 0, 0], ["Pd", "1c", 0.5, 0.5, 0], ["Pd", "1d", 0.5, 0.5, 0.5], ["Pd", "4i", 0, 0.5, 0.2381], ["In", "1b", 0, 0, 0.5]], "relaxed_in": "r²SCAN", "starting_structure": "a calculated one from the Alexandria database"}, "ground_state": {"method": "r²SCAN", "program": "our DFT code", "energy_above_hull_meV_per_atom": 0, "magnetic_order": "antiferromagnetic"}, "run_times": {"this_property": ["Our DFT code, r²SCAN single point with Bader charges (16 atoms, 392 k-points, spin-polarised): 50 s on 16 vCPUs (AMD EPYC)."]}}